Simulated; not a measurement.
{"formula": "Nb2Se3", "space_group": "P2_1/m", "property": "shifts of the vibrations at Γ with pressure", "method": {"name": "harmonic modes at Γ, from force constants by perturbation theory in r²SCAN, in cells with 2% less and more volume, with the shape and atoms relaxed", "program": "The DFT code, with our own scripts for the modes and their slopes", "known_error": "In our only test on a metal, Sb, the slope was nearly twice the measured one, while in 14 insulators without moments, half of 62 measured slopes, all under 10 cm⁻¹ per GPa, were met within 0.4."}, "notes": ["A Grüneisen parameter is −d ln ν/d ln V, and a slope is that times the frequency over the bulk modulus, both at zero pressure and 0 K.", "In our tests, two codes' Grüneisen parameters differed by up to 0.15 for lines above 170 cm⁻¹, and mostly by up to 0.4 for those from 90 to 150, and none under 90 was compared. For a line near 90 cm⁻¹ that pressure softens fast, they were −5.9 and −4.4.", "In our tests on 20 non-magnetic metals in r²SCAN, 1.5 times the k-points along each axis changed the highest line's Grüneisen parameter by 3% or less in 18, and by 10 and 14% in the other two.", "The cell's angles change too, so the axes' changes needn't add up to the volume's.", "The k-points can move a metal's low modes far: in our tests a denser mesh raised one by half in one metal, and made a large imaginary one real in another.", "Wavevectors q are in the reciprocal axes of the conventional cell."], "caution": "Some of these results are doubtful; see the notes after them.", "structure": {"cell": {"a": 6.601, "b": 3.471, "c": 9.293, "beta": 104.17}, "sites": [["Nb", "2e", 0.1148, 0.25, 0.1341], ["Nb", "2e", 0.3216, 0.25, 0.5023], ["Se", "2e", 0.5248, 0.25, 0.298], ["Se", "2e", 0.7304, 0.25, 0.0123], ["Se", "2e", 0.9666, 0.25, 0.6576]], "relaxed_in": "r²SCAN", "starting_structure": "a measured one from the Crystallography Open Database"}, "values": {"highest_mode_slope_cm-1_per_GPa": 3.4, "highest_mode_gruneisen_parameter": 0.75, "least_gruneisen_parameter_of_modes_from_50_cm-1": 0.33, "modes": [{"frequency_cm-1": 76, "symmetry": "Bg", "allowed_in": "Raman", "gruneisen_parameter": 3.3, "slope_cm-1_per_GPa": 3.7, "kinetic_energy_and_motion": "Se 51%, Nb 49%"}, {"frequency_cm-1": 87, "symmetry": "Bu", "allowed_in": "infrared", "gruneisen_parameter": 3.0, "slope_cm-1_per_GPa": 3.8, "kinetic_energy_and_motion": "Nb 52%, Se 48%"}, {"frequency_cm-1": 87, "symmetry": "Au", "allowed_in": "infrared", "gruneisen_parameter": 1.0, "slope_cm-1_per_GPa": 1.2, "kinetic_energy_and_motion": "Se 51%, Nb 49%"}, {"frequency_cm-1": 89, "symmetry": "Ag", "allowed_in": "Raman", "gruneisen_parameter": 2.3, "slope_cm-1_per_GPa": 3.0, "kinetic_energy_and_motion": "Se 73%, Nb 27%"}, {"frequency_cm-1": 107, "symmetry": "Bg", "allowed_in": "Raman", "gruneisen_parameter": 1.5, "slope_cm-1_per_GPa": 2.3, "kinetic_energy_and_motion": "Se 54%, Nb 46%"}, {"frequency_cm-1": 116, "symmetry": "Ag", "allowed_in": "Raman", "gruneisen_parameter": 1.5, "slope_cm-1_per_GPa": 2.6, "kinetic_energy_and_motion": "Se 76%, Nb 24%"}, {"frequency_cm-1": 118, "symmetry": "Bu", "allowed_in": "infrared", "gruneisen_parameter": 1.8, "slope_cm-1_per_GPa": 3.1, "kinetic_energy_and_motion": "Se 53%, Nb 47%"}, {"frequency_cm-1": 133, "symmetry": "Ag", "allowed_in": "Raman", "gruneisen_parameter": 1.3, "slope_cm-1_per_GPa": 2.6, "kinetic_energy_and_motion": "Se 51%, Nb 49%"}, {"frequency_cm-1": 142, "symmetry": "Ag", "allowed_in": "Raman", "gruneisen_parameter": 1.6, "slope_cm-1_per_GPa": 3.3, "kinetic_energy_and_motion": "Se 73%, Nb 27%"}, {"frequency_cm-1": 154, "symmetry": "Au", "allowed_in": "infrared", "gruneisen_parameter": 1.0, "slope_cm-1_per_GPa": 2.3, "kinetic_energy_and_motion": "Se 95%"}, {"frequency_cm-1": 155, "symmetry": "Bg", "allowed_in": "Raman", "gruneisen_parameter": 1.3, "slope_cm-1_per_GPa": 2.9, "kinetic_energy_and_motion": "Se 94%"}, {"frequency_cm-1": 162, "symmetry": "Bu", "allowed_in": "infrared", "gruneisen_parameter": 1.3, "slope_cm-1_per_GPa": 3.2, "kinetic_energy_and_motion": "Se 93%"}, {"frequency_cm-1": 178, "symmetry": "Ag", "allowed_in": "Raman", "gruneisen_parameter": 1.68, "slope_cm-1_per_GPa": 4.4, "kinetic_energy_and_motion": "Se 82%, Nb 18%; stretches Nb–Se"}, {"frequency_cm-1": 183, "symmetry": "Bg", "allowed_in": "Raman", "gruneisen_parameter": 1.15, "slope_cm-1_per_GPa": 3.1, "kinetic_energy_and_motion": "Se 51%, Nb 49%; stretches Nb–Se"}, {"frequency_cm-1": 188, "symmetry": "Bu", "allowed_in": "infrared", "gruneisen_parameter": 1.01, "slope_cm-1_per_GPa": 2.8, "kinetic_energy_and_motion": "Se 96%"}, {"frequency_cm-1": 194, "symmetry": "Au", "allowed_in": "infrared", "gruneisen_parameter": 0.86, "slope_cm-1_per_GPa": 2.5, "kinetic_energy_and_motion": "Se 52%, Nb 48%; stretches Nb–Se"}, {"frequency_cm-1": 197, "symmetry": "Ag", "allowed_in": "Raman", "gruneisen_parameter": 0.75, "slope_cm-1_per_GPa": 2.2, "kinetic_energy_and_motion": "Se 82%, Nb 18%"}, {"frequency_cm-1": 197, "symmetry": "Bu", "allowed_in": "infrared", "gruneisen_parameter": 0.76, "slope_cm-1_per_GPa": 2.2, "kinetic_energy_and_motion": "Nb 53%, Se 47%; stretches Nb–Se"}, {"frequency_cm-1": 213, "symmetry": "Bu", "allowed_in": "infrared", "gruneisen_parameter": 0.69, "slope_cm-1_per_GPa": 2.2, "kinetic_energy_and_motion": "Nb 50%, Se 50%; stretches Nb–Se"}, {"frequency_cm-1": 216, "symmetry": "Bg", "allowed_in": "Raman", "gruneisen_parameter": 0.61, "slope_cm-1_per_GPa": 1.9, "kinetic_energy_and_motion": "Se 50%, Nb 50%; stretches Nb–Se"}, {"frequency_cm-1": 225, "symmetry": "Au", "allowed_in": "infrared", "gruneisen_parameter": 0.43, "slope_cm-1_per_GPa": 1.4, "kinetic_energy_and_motion": "Nb 54%, Se 46%; stretches Nb–Se"}, {"frequency_cm-1": 244, "symmetry": "Ag", "allowed_in": "Raman", "gruneisen_parameter": 0.94, "slope_cm-1_per_GPa": 3.4, "kinetic_energy_and_motion": "Nb 67%, Se 33%; stretches Nb–Se"}, {"frequency_cm-1": 259, "symmetry": "Ag", "allowed_in": "Raman", "gruneisen_parameter": 0.33, "slope_cm-1_per_GPa": 1.2, "kinetic_energy_and_motion": "Nb 75%, Se 25%; stretches Nb–Se"}, {"frequency_cm-1": 265, "symmetry": "Ag", "allowed_in": "Raman", "gruneisen_parameter": 0.55, "slope_cm-1_per_GPa": 2.1, "kinetic_energy_and_motion": "Se 53%, Nb 47%; stretches Nb–Se"}, {"frequency_cm-1": 280, "symmetry": "Ag", "allowed_in": "Raman", "gruneisen_parameter": 0.65, "slope_cm-1_per_GPa": 2.7, "kinetic_energy_and_motion": "Se 51%, Nb 49%; stretches Nb–Se"}, {"frequency_cm-1": 304, "symmetry": "Bu", "allowed_in": "infrared", "gruneisen_parameter": 0.52, "slope_cm-1_per_GPa": 2.3, "kinetic_energy_and_motion": "Se 51%, Nb 49%; stretches Nb–Se"}, {"frequency_cm-1": 307, "symmetry": "Bu", "allowed_in": "infrared", "gruneisen_parameter": 0.75, "slope_cm-1_per_GPa": 3.4, "kinetic_energy_and_motion": "Nb 50%, Se 50%; stretches Nb–Se"}], "bulk_modulus_GPa": 68, "percent_change_of_axes_for_1_percent_of_volume": {"a": 0.47, "b": 0.27, "c": 0.34}}, "ground_state": {"method": "r²SCAN", "program": "dft", "energy_above_hull_meV_per_atom": 38, "magnetic_order": "none"}, "notes_on_the_results": {"notes": ["If it's really a metal, free electrons largely hide the infrared lines.", "Its harmonic spectrum, by frozen waves, has a mode of 21i cm⁻¹ at q = (0, 1/4, 0), so the crystal may distort at 0 K, and all of this is for the undistorted structure."]}, "run_times": {"this_property": ["r²SCAN relaxation in a fixed cell, 9 runs (10 atoms, 440 k-points): from 23 s (4 steps) to 34 s (5 steps) on 16 vCPUs (AMD EPYC), summing to 4.2 min.", "r²SCAN DFPT Γ-point phonons with their ground state, 3 runs (10 atoms, 440 k-points): 29 to 34 min each on 16 vCPUs (AMD EPYC), summing to 95 min.", "Together these used 27 vCPU-hours."]}}